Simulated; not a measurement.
{"formula": "Sr6Zn2Sn", "space_group": "Immm", "property": "relaxed structure and formation energy", "method": {"name": "r²SCAN", "program": "dft", "known_error": "On alloys and other crystals with few anions or none in our tests, it missed measured formation enthalpies by 0.05 eV per atom and volumes by 1.5% on average. Its competing phases and elements may have used any of our builds. Put on one zero, their energies agreed within 0.13 meV per atom in nine of ten, but about one magnetic run in fifty ended in another state."}, "notes": ["A learned potential took the relaxation's first steps, and DFT finished it. No distortion of lower symmetry was looked for, except any that an order of spins or orbitals brings, so the crystal may be unstable against one.", "The values with spin–orbit coupling rest on a further run, with no atom moved and the spins started along c. All the others leave it out.", "The hull is built from a list of measured and predicted phases of these elements, in the same method. Most of those were relaxed by a learned potential and then loosely by DFT, which in a few left the potential's cell as it was.", "The states at the Fermi level are averaged over about 0.1 eV.", "A label such as Sr1 counts that element's sites, in the structure's order.", "The formation energy is relative to fcc Sr (ferromagnetic in r²SCAN, unlike the real metal; the moments lower that metal by about 8 meV per Sr atom), hcp Zn and grey Sn.", "Our list of phases has no other structure of this formula, so none was compared.", "r²SCAN puts grey tin, the reference for Sn, about 0.1 eV per atom too far below white tin, the metal (against the real difference in Mehl et al., arXiv:2010.07168). So a metal's formation energy can be about 0.1 eV too high for each Sn atom, as our fit to measured intermetallics also finds, with a wide scatter. That changes its energy above the hull only where elemental Sn is a competing phase.", "r²SCAN can give a metal moments that are too large, or that the real one lacks, and can choose the wrong order."], "caution": "Some of these results are doubtful; see the notes after them.", "structure": {"cell": {"a": 10.653, "b": 11.209, "c": 11.448}, "sites": [["Sr", "8l", 0, 0.3102, 0.2483], ["Sr", "8m", 0.1925, 0, 0.1663], ["Sr", "8n", 0.2734, 0.3232, 0], ["Zn", "4g", 0, 0.1656, 0], ["Zn", "4i", 0, 0, 0.3908], ["Sn", "2b", 0, 0.5, 0.5], ["Sn", "2d", 0.5, 0, 0.5]], "relaxed_in": "r²SCAN", "before_relaxation": {"source": "a calculated one from the Alexandria database", "space_group": "Immm", "cell": {"a": 10.722, "b": 11.171, "c": 11.439}, "sites": [["Sr", "8l", 0, 0.3079, 0.2494], ["Sr", "8m", 0.1984, 0, 0.1685], ["Sr", "8n", 0.2717, 0.322, 0], ["Zn", "4g", 0, 0.1608, 0], ["Zn", "4i", 0, 0, 0.388], ["Sn", "2b", 0, 0.5, 0.5], ["Sn", "2d", 0.5, 0, 0.5]]}}, "values": {"formation_energy_eV_per_atom": -0.295, "energy_above_hull_meV_per_atom": 45, "cohesive_energy_eV_per_atom": 2.18, "band_gap_eV": 0.0, "states_at_fermi_level_per_eV_per_atom": 0.57, "unenhanced_sommerfeld_coefficient_mJ_per_K2_per_mol_of_atoms": 1.33, "density_g_per_cm3": 3.77, "volume_Å3_per_atom": 37.97, "magnetic_order": "antiferromagnetic", "kind_of_order_is_decided_in_this_method": true, "net_moment_μB_per_formula_unit": 0.0, "formation_energy_with_spin_orbit_eV_per_atom": -0.295, "band_gap_with_spin_orbit_eV": 0.0, "states_at_fermi_level_with_spin_orbit_per_eV_per_atom": 0.57, "dimensions_of_bonding": 3, "is_polar": false, "nearest_neighbours_Å": {"Zn–Zn": 2.5, "Sr–Zn": 3.27, "Sr–Sn": 3.52}, "neighbours": {"Sr1": "2 Zn at 3.27 and 3.84 Å, 2 Sn at 3.55 and 3.58 Å and 9 Sr at 4.03 to 4.25 Å", "Sr2": "3 Zn (1 at 3.29 and 2 at 3.36 Å), 1 Sn at 3.79 Å and 10 Sr at 3.81 to 4.32 Å", "Sr3": "3 Zn (2 at 3.36 and 1 at 3.41 Å), 1 Sn at 3.52 Å and 9 Sr at 3.96 to 4.32 Å", "Zn1": "8 Sr (2 at 3.27, 4 at 3.36 and 2 at 3.41 Å)", "Zn2": "1 Zn at 2.50 Å and 8 Sr (2 at 3.29, 4 at 3.36 and 2 at 3.84 Å)", "Sn1": "8 Sr (4 at 3.58 and 4 at 3.79 Å) [4 more Sr at 4.35 Å]", "Sn2": "8 Sr (4 at 3.52 and 4 at 3.55 Å)"}, "shortest_distances_of_other_pairs_Å": {"Zn–Sn": 3.75}, "lowest_mixture_of_other_formulas": [{"formula": "SrZn", "space_group": "Pnma", "share_of_atoms": 0.444, "formation_energy_eV_per_atom": -0.201, "structure_is_from": "the Materials Project"}, {"formula": "Sr2Sn", "space_group": "Pnma", "share_of_atoms": 0.333, "formation_energy_eV_per_atom": -0.753, "structure_is_from": "the Materials Project"}, {"formula": "Sr", "share_of_atoms": 0.222}], "energy_above_that_mixture_meV_per_atom": 45}, "notes_on_the_results": {"notes": ["The relaxed crystal is itself among the listed phases, one from Alexandria.", "In its magnetic order, a distortion shifts atoms by up to 0.02 Å, which is averaged out in the structure that is given."]}, "run_times": {"relaxation_and_ground_state": ["The learned potential PET-MAD, first guess at the structure, which DFT may not use (18 atoms): 15 s on 4 vCPUs (AMD EPYC).", "r²SCAN single point, 2 runs (18 atoms): 32 s (72 k-points, light settings) and 2.3 min (16 k-points, spin-polarised) on 4 vCPUs (Intel Xeon).", "r²SCAN single point, 11 runs (spin-polarised, light settings): from 20 s (36 atoms, 36 k-points) to 2.8 min (36 atoms, 32 k-points) on 16 vCPUs, summing to 13 min.", "r²SCAN relaxation, 4 runs (spin-polarised): from 91 s (18 atoms, 5×5×5 k-mesh, 4 steps) to 4.8 min (18 atoms, 72 k-points, 6 steps) on 16 vCPUs, summing to 13 min.", "r²SCAN single point with band energies (36 atoms, 75 k-points, bands at 75 k-points, spin-polarised): 8.0 min on 16 vCPUs (Intel Xeon).", "r²SCAN single point with density of states (36 atoms, 18 k-points, 144-point k-mesh for the density of states, spin-polarised): 2.2 min on 16 vCPUs (Intel Xeon).", "r²SCAN+SOC single point with density of states (36 atoms, 18 k-points, 144-point k-mesh for the density of states): 9.4 min on 16 vCPUs (Intel Xeon).", "Together these used 12 vCPU-hours."]}}